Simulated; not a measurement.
{"reaction": "BiMe2I → BiMe2 + I", "what": "Loss of I from iododimethylbismuth as a radical, in the gas", "ligands": {"Me": "methyl"}, "about": "Each species is calculated as one uncharged molecule in vacuum, in its lowest form found, whatever its form in a real solid, liquid or vapour. Molecules are chosen to fill series, and some have never been made.", "series": ["Loss of I from MMe2I as a radical, in the gas", "Loss of X from BiMe2X as a radical, in the gas", "Loss of I from BiIZ2 as a radical, in the gas"], "method": {"program": "The DFT code, in Gaussian basis sets, with all electrons and scalar relativity (X2C).", "structures": "Shapes, conformers and spins were searched with the learned potential OrbMol-v2. The lowest few of each spin were then relaxed in PBE0-D3(BJ), which also gave the harmonic vibrations. That used x2c-TZVPPall on C and H, and the energies' basis on other atoms.", "energies": "Single points on those structures, each with a search for lower electronic states, in x2c-TZVPPall (quadruple zeta from K on) with added diffuse functions, and with no counterpoise correction. Open shells are unrestricted, and so is a singlet where that lowers it. Each species has the spin that is lowest in ωB97M-V, which is the main method. ωB97M(2) is a double hybrid.", "CCSD(T)": "On restricted Hartree–Fock orbitals, in x2c-TZVPPall, plus MP2's change on going to x2c-QZVPPall with added diffuse functions. Hf to Hg instead have cc-pwCVTZ-PP and cc-pwCVQZ-PP, with core potentials. The valence is correlated, with any shells just under it, and the rest is frozen. It isn't extrapolated to a complete basis.", "thermal_terms": "An ideal gas at 1 bar, of rigid rotors with PBE0-D3(BJ)'s unscaled harmonic vibrations. The entropy of modes under about 100 cm⁻¹ is damped by Grimme's formula. Only one conformer counts, so entropies and free energies of floppy molecules are rough. All the methods share these terms, and the spin–orbit shift.", "charges_and_bond_orders": "Intrinsic charges and spin populations come from the DFT code's own form of intrinsic atomic orbitals, and bond orders are Wiberg–Mayer indices in similar orbitals.", "spin_orbit_coupling": "Its shift is that of self-consistent two-component PBE0, in a triple-zeta basis with spin–orbit core potentials on heavy atoms. A light degenerate radical has its first-order lowering instead, and a free F, Cl or Br atom has its hydride's shift plus that lowering (an atom's from the DFT code's built-in PBE atom)."}, "check_against_measurements": "This reaction counts as unchecked, as the check had too few cases like it. On 36 measured main-group bond enthalpies (nearly all to H, halogens or alkyls, and none of them to Ga or In), ωB97M-V is off by a mean of 10 kJ/mol (3.1%), and passes the marks that were set beforehand.", "check_of_the_search": "Of 139 random reactions that were searched again, with 2.5 times the effort and other random starts, 0 of 263 species and 2 of 32 saddles came out over 4 kJ/mol lower. The largest fall in a barrier was 41 kJ/mol (13%). The reaction enthalpies moved by a mean of 0.1 kJ/mol (0.04%). That leaves out 1 whose repeat hadn't ended.", "products_less_reactants": {"enthalpy_at_298_K_kJ_per_mol": {"ωB97M-V": 208.5, "PBE0-D3(BJ)": 225.3, "r²SCAN-D4": 220.1, "ωB97M(2)": 223.1, "CCSD(T)": 219.2}, "agreement": "The 5 values agree on its sign. They span 17 kJ/mol, or 8% of ωB97M-V's.", "its_parts_kJ_per_mol": {"ωB97M-V electronic energy": 248.2, "spin–orbit shift": -37.2, "PBE0-D3(BJ) zero-point energy": -3.6, "heating to 298 K": 1.2}, "PBE0-D3(BJ)_entropy_at_298_K_J_per_mol_K": 124, "ωB97M-V_Gibbs_energy_at_1_bar_kJ_per_mol": {"298 K": 172, "500 K": 146, "700 K": 121}, "D3(BJ)_dispersion's_part_of_PBE0's_value_kJ_per_mol": 9.6}, "the_broken_bond_in_PBE0-D3(BJ)": {"ligand": "I", "distances_Å": {"Bi–I": 2.818}, "bond_order": 0.9, "relaxed_force_constant_N_per_m": 131, "ligand's_intrinsic_charge_e": -0.31, "ligand's_Bader_charge_e": -0.43, "electronic_energy_to_part_the_unrelaxed_fragments_kJ_per_mol": 265, "their_relaxation_afterwards_kJ_per_mol": {"the rest": -1, "the ligand": 0}}, "ceilings_on_the_rate": {"method": "A rough ceiling, as no path was searched: the equilibrium constant, times the rate at which the two products would rejoin if every collision of hard spheres 5 Å across did so, and at most kT/h. A barrier to rejoining, a change of spin or the need to line up makes the real rate lower, perhaps by powers of ten. It's the forward rate alone, in the high-pressure limit, so a small molecule at a reactor's pressure can be far slower, and a surface far faster. The rates aren't checked against measurements, and an error of 10 kJ/mol changes one 8-fold at 300 °C. The methods share their entropies, whose error can be tenfold too, and isn't in the spread.", "200 °C": {"log10_of_the_rate_per_s": {"ωB97M-V": -6.9, "PBE0-D3(BJ)": -8.7, "r²SCAN-D4": -8.2, "ωB97M(2)": -8.5, "CCSD(T)": -8.1}, "spread_across_methods_in_powers_of_ten": 1.8, "in_ωB97M-V": {"set_by": "the products' parting", "ΔH_kJ_per_mol": 208, "log10_of_the_prefactor_of_exp(−ΔH/RT)_per_s": 16.1}}, "300 °C": {"log10_of_the_rate_per_s": {"ωB97M-V": -2.9, "PBE0-D3(BJ)": -4.4, "r²SCAN-D4": -4.0, "ωB97M(2)": -4.2, "CCSD(T)": -3.9}, "spread_across_methods_in_powers_of_ten": 1.5, "in_ωB97M-V": {"set_by": "the products' parting", "ΔH_kJ_per_mol": 208, "log10_of_the_prefactor_of_exp(−ΔH/RT)_per_s": 16.0}}, "400 °C": {"log10_of_the_rate_per_s": {"ωB97M-V": -0.1, "PBE0-D3(BJ)": -1.4, "r²SCAN-D4": -1.0, "ωB97M(2)": -1.2, "CCSD(T)": -0.9}, "spread_across_methods_in_powers_of_ten": 1.3, "in_ωB97M-V": {"set_by": "the products' parting", "ΔH_kJ_per_mol": 207, "log10_of_the_prefactor_of_exp(−ΔH/RT)_per_s": 16.0}}}, "species": [{"species": "BiMe2I", "name": "iododimethylbismuth", "formula": "C2H6BiI", "spin": "singlet", "starts_relaxed": {"by the learned potential": 16, "by DFT, until clearly higher": 1}, "in_PBE0-D3(BJ)": {"bonds_to_the_centre": [{"ligand": "Me", "count": 2, "distances_Å": {"Bi–C": 2.244}, "bond_order": 0.95, "relaxed_force_constant_N_per_m": 184, "ligand's_intrinsic_charge_e": -0.21}, {"ligand": "I", "count": 1, "distances_Å": {"Bi–I": 2.818}, "bond_order": 0.9, "relaxed_force_constant_N_per_m": 131, "ligand's_intrinsic_charge_e": -0.31}], "angles_degrees": {"C–Bi–C": [93], "C–Bi–I": [94]}, "centre's_charge_e": {"intrinsic": 0.73, "Bader": 0.99}, "dipole_moment_D": 3.36, "highest_filled_level_eV": -6.83, "orbital_gap_eV": 5.08, "zero_point_energy_kJ_per_mol": 189.8, "entropy_at_298_K_J_per_mol_K": 390, "strongest_harmonic_infrared_bands_[cm⁻¹,km/mol]": [[169, 12], [482, 35], [743, 17], [808, 12], [3062, 18]], "atoms_Å": "Bi 0.000 0.000 0.000; C -1.742 0.342 -1.372; H -2.261 -0.600 -1.535; H -1.365 0.728 -2.320; H -2.412 1.064 -0.911; C 0.290 2.197 0.359; H 0.742 2.639 -0.530; H 0.945 2.334 1.216; H -0.681 2.648 0.552; I -1.599 -0.386 2.288"}}, {"species": "BiMe2", "name": "dimethylbismuth", "formula": "C2H6Bi", "spin": "doublet", "⟨S²⟩_in_ωB97M-V": 0.753, "starts_relaxed": {"by the learned potential": 16, "by DFT, until clearly higher": 1}, "in_PBE0-D3(BJ)": {"bonds_to_the_centre": [{"ligand": "Me", "count": 2, "distances_Å": {"Bi–C": 2.253}, "bond_order": 0.97, "relaxed_force_constant_N_per_m": 180, "ligand's_intrinsic_charge_e": -0.23}], "angles_degrees": {"C–Bi–C": [92]}, "centre's_charge_e": {"intrinsic": 0.46, "Bader": 0.62}, "centre's_intrinsic_spin_population": 1.03, "dipole_moment_D": 0.12, "highest_filled_level_eV": -5.34, "orbital_gap_eV": 3.03, "zero_point_energy_kJ_per_mol": 186.1, "entropy_at_298_K_J_per_mol_K": 333, "strongest_harmonic_infrared_bands_[cm⁻¹,km/mol]": [[478, 44], [803, 18], [1453, 11], [3060, 27], [3169, 14]], "atoms_Å": "Bi 0.000 0.000 0.000; C 0.480 -0.952 -1.985; H -0.381 -0.852 -2.646; H 0.712 -2.006 -1.841; H 1.336 -0.442 -2.425; C -0.292 2.024 -0.948; H -1.078 1.960 -1.699; H 0.639 2.332 -1.423; H -0.571 2.747 -0.183"}}, {"species": "I", "name": "iodine atom", "formula": "I", "smiles": "[I]", "spin": "doublet", "⟨S²⟩_in_ωB97M-V": 0.753}], "run_times": ["search over shapes, conformers and spins, with the learned potential OrbMol-v2, 2 runs (9 to 10 atoms): 22 to 34 s each on 4 vCPUs (AMD EPYC).", "PBE0-D3(BJ) relaxations and vibrations, in the DFT code (10 atoms): 157 s on 8 vCPUs (AMD EPYC).", "single points in four functionals, with PBE0's charges and bond orders, in the DFT code (10 atoms): 102 s on 8 vCPUs (AMD EPYC).", "PBE0-D3(BJ) relaxations and vibrations, in the DFT code, 2 runs (1 to 9 atoms): 6 to 160 s each on 4 vCPUs (AMD EPYC).", "single points in four functionals, with PBE0's charges and bond orders, in the DFT code, 2 runs (1 to 9 atoms): 7 to 63 s each on 4 vCPUs (AMD EPYC).", "PBE0 single points without and with spin–orbit coupling, in the DFT code, 3 runs (1 to 10 atoms): 4 to 11 s each on 4 vCPUs (AMD EPYC).", "CCSD(T) in a triple-zeta basis, and MP2 in a quadruple-zeta one, in the DFT code, 2 runs (9 to 10 atoms): 54 to 61 s each on 16 vCPUs (AMD EPYC).", "CCSD(T) in a triple-zeta basis, and MP2 in a quadruple-zeta one, in the DFT code (1 atoms): 5 s on 4 vCPUs (AMD EPYC).", "PBE0-D3(BJ) single points of the two unrelaxed fragments, in the DFT code (9 atoms): 9 s on 4 vCPUs (AMD EPYC)."]}